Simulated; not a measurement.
{"formula": "Co(OH)Cl", "space_group": "P6_3mc", "property": "relaxed structure and formation energy", "method": {"name": "r²SCAN+U+rVV10 (U = 2.3 eV on Co)", "program": "dft", "known_error": "On oxides and halides with a U in our tests, it missed measured formation enthalpies by 0.03 eV per atom and volumes by 2% on average. Its competing phases and elements may have used any of our builds. Put on one zero, their energies agreed within 0.13 meV per atom in nine of ten, but about one magnetic run in fifty ended in another state."}, "notes": ["A learned potential took the relaxation's first steps, and DFT finished it. No distortion of lower symmetry was looked for, except any that an order of spins or orbitals brings, so the crystal may be unstable against one.", "The hull is built from a list of measured and predicted phases of these elements, in the same method. Most of those were relaxed by a learned potential and then loosely by DFT, which in a few left the potential's cell as it was.", "The energies of the metals with a U, and of O₂, F₂ and Cl₂, each have a shift that is fitted to measured formation enthalpies.", "The formation energy leaves out zero-point energy, which matters with so much hydrogen.", "The formation energy is relative to Co's fitted energy, O₂'s fitted energy, H₂ molecules and Cl₂'s fitted energy.", "In our tests on oxides, the gap in r²SCAN with a U missed measured ones by 0.5 eV on average, and was about as often too wide as too narrow.", "r²SCAN+U+rVV10 can choose the wrong magnetic order, or give one to a crystal that really has none."], "caution": "Some of these results are doubtful; see the notes after them.", "values": {"formation_energy_eV_per_atom": -1.144, "energy_above_hull_meV_per_atom": 29, "band_gap_eV": 3.45, "gap_is_direct": true, "least_direct_gap_eV": 3.45, "density_g_per_cm3": 3.74, "volume_Å3_per_atom": 12.35, "magnetic_order": "antiferromagnetic", "kind_of_order_is_decided_in_this_method": true, "net_moment_μB_per_formula_unit": 0.0, "dimensions_of_bonding": 2, "is_polar": true, "nearest_neighbours_Å": {"O–H": 0.97, "Co–O": 2.09, "Co–Cl": 2.51}, "neighbours": {"Co": "3 O at 2.09 Å and 3 Cl at 2.51 Å [CoO₃Cl₃ octahedron, angles 83 to 107°]", "O": "1 H at 0.97 Å and 3 Co at 2.09 Å", "H": "1 O at 0.97 Å, facing 3 Cl at 2.59 Å (O–H···Cl 131°)", "Cl": "3 Co at 2.51 Å"}, "shortest_distances_of_other_pairs_Å": {"Co–Co": 3.37}, "lowest_mixture_of_other_formulas": [{"formula": "Co2(OH)3Cl", "space_group": "Pnma", "share_of_atoms": 0.75, "formation_energy_eV_per_atom": -1.191, "structure_is_by_analogy": true}, {"formula": "CoCl2", "space_group": "R-3m", "share_of_atoms": 0.25, "formation_energy_eV_per_atom": -1.06, "structure_is_from": "the Materials Project"}], "energy_above_that_mixture_meV_per_atom": 15}, "structure": {"cell": {"a": 3.367, "c": 10.059}, "sites": [["Co", "2b", "1/3", "2/3", 0], ["O", "2a", 0, 0, 0.0758], ["H", "2a", 0, 0, 0.1723], ["Cl", "2b", "1/3", "2/3", 0.3424]], "relaxed_in": "r²SCAN+U+rVV10 (U = 2.3 eV on Co)", "before_relaxation": {"source": "a calculated one from the Alexandria database", "space_group": "P6_3mc", "cell": {"a": 3.392, "c": 10.608}, "sites": [["Co", "2b", "1/3", "2/3", 0], ["O", "2a", 0, 0, 0.0766], ["H", "2a", 0, 0, 0.169], ["Cl", "2b", "1/3", "2/3", 0.3526]]}}, "notes_on_the_results": {"notes": ["Through its 3 O and 3 Cl, Co shares edges with 6 Co.", "The strongest bonds, judged by their lengths, form layers, and the shortest contact between those is H–Cl at 2.59 Å. Between atoms other than H it is O–Cl at 3.31 Å.", "The crystal lies 29 meV per atom above another structure of this formula, one built by analogy with a form of CuOHCl, in space group P2_1/c. That structure has a formation energy of −1.173 eV per atom and 13.2 Å³ per atom, and is listed with 16 atoms in its primitive cell. On its own mesh of k-points, that structure's gap is 3.4 eV in r²SCAN+U+rVV10 (a full calculation may find another magnetic order, and a gap that differs by about 1 eV).", "Occupations of the d shells' natural orbitals, out of 1 for each spin, with U = 2.3 eV on Co: Co, majority 1.00 × 5 and minority 0.99 × 2, 0.12 × 2, 0.03.", "The electrons with a U may settle in several states, and this is the lowest that a search found in this cell.", "The band gap is direct, at A."]}, "run_times": {"relaxation_and_ground_state": ["The learned potential PET-OMat, first guess at the structure, which DFT may not use (8 atoms): 9 s on 4 vCPUs (AMD EPYC).", "r²SCAN+U+rVV10 single point, 12 runs: from 4 s (8 atoms, 72 k-points, light settings) to 20 s (8 atoms, 147 k-points, spin-polarised) on 4 vCPUs, summing to 1.7 min.", "r²SCAN+U+rVV10 single point, 2 runs (32 atoms, 24 k-points, spin-polarised, light settings): 10 to 11 s each on 16 vCPUs (AMD EPYC).", "r²SCAN+U+rVV10 search for the lowest filling of the orbitals, 2 runs (8 atoms, 50 k-points, spin-polarised, light settings): 9 to 29 s each on 4 vCPUs (AMD EPYC).", "r²SCAN+U+rVV10 relaxation (8 atoms, 147 k-points, spin-polarised, 8 steps): 19 s on 4 vCPUs (AMD EPYC).", "r²SCAN+U+rVV10 relaxation, 2 runs (8 atoms, 484 k-points, spin-polarised): 8 s (2 steps) and 16 s (6 steps) on 16 vCPUs.", "r²SCAN+U+rVV10 single point (8 atoms, 147 k-points, spin-polarised): 27 s on 4 vCPUs (AMD EPYC).", "r²SCAN+U+rVV10 single point with band energies (8 atoms, 484 k-points, bands at 69 k-points, spin-polarised): 9 s on 16 vCPUs (AMD EPYC).", "r²SCAN+U+rVV10 single point with band energies (8 atoms, 484 k-points, bands at 4 k-points, spin-polarised): 14 s on 4 vCPUs (AMD EPYC).", "Together these used 28 vCPU-minutes."]}}